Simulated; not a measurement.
{"formula": "MgCdSn2P4", "space_group": "I-4", "property": "surface energy and band edges", "of": {"face": "(0 0 1)", "terminations": ["half a plane of CdSn, with 2 P at 1.45 Å beneath it as cut", "half a plane of CdSn, with 2 P at 1.45 Å beneath it as cut"]}, "method": {"name": "r²SCAN+rVV10 on a slab, with HSE06 for the band edges that are marked so", "program": "dft", "known_error": "In our tests on ten faces, ionisation energies were on average 0.4 eV off in HSE06 and 0.8 in r²SCAN, and up to 1.1 and 1.7 too low (MgO), and seven faces' affinities 0.3 and 0.4 eV off on average, and up to 0.9 and 1.2; the surface energy is untested."}, "notes": ["The band edges are the crystal's own, and leave out the face's states in the gap, which either side may hold.", "The cut leaves half of one plane on each side, and a face that ends in a whole plane can have very different values.", "The cut breaks 5.7 Cd–P (2.57 Å) and 5.7 Sn–P (2.51 Å) bonds per nm², for the two new faces together.", "The slab's two sides end in the same planes, but their atoms may lie differently, so its energy and stress are their means, and any pair of numbers has one for each.", "The slab is bare and stoichiometric. A learned potential (PET-OMat) chose its cut and starting positions, from which r²SCAN+rVV10 relaxed it, with its middle held. A reconstruction may have been missed.", "The values leave out spin–orbit coupling.", "The remaining notes are on the crystal's structure and ground state.", "The gap in r²SCAN+rVV10 is typically 20 to 30% too narrow, by our tests."], "caution": "Some of these results are doubtful; see the notes after them.", "structure": {"cell": {"a": 5.898, "c": 11.496}, "sites": [["Mg", "2a", 0, 0, 0], ["Cd", "2c", 0, 0.5, 0.25], ["Sn", "2b", 0, 0, 0.5], ["Sn", "2d", 0, 0.5, 0.75], ["P", "8g", 0.2447, 0.2529, 0.6236]], "relaxed_in": "r²SCAN+rVV10", "starting_structure": "a calculated one from the Open Quantum Materials Database", "slab": {"atoms": 64, "thickness_A": 23.0, "surface_cell": {"a": 8.34, "b": 8.34, "gamma": 90.0}}}, "values": {"mean_surface_energy_J_per_m2": 0.96, "ionisation_energy_eV": [4.69, 4.68], "electron_affinity_eV": [3.34, 3.33], "ionisation_energy_hse06_eV": [4.8, 4.8], "electron_affinity_hse06_eV": [3.08, 3.08], "filled_surface_states_above_valence_top_eV": 0.15, "empty_surface_states_below_conduction_bottom_eV": 0.66, "mean_tensile_surface_stress_averaged_over_directions_N_per_m": 0.8, "outer_atoms_move_out_from_slab_middle_A": [{"Cd": -0.97, "Sn": 0.43}, {"Cd": -0.89, "Sn": 0.22}]}, "ground_state": {"method": "r²SCAN+rVV10", "program": "dft", "energy_above_hull_meV_per_atom": 0, "magnetic_order": "none"}, "notes_on_the_results": {"notes": ["Relaxing forms new P–P bonds of 2.19 Å.", "It moves P atoms by up to 1.0 Å, so the values are of a face that has rearranged, and may no longer end as it was cut.", "Another cut of this face gives 0.92 J/m², as the mean of its two sides.", "Another cut of this face, which the learned potential puts about as low or lower, wasn't calculated to the end or failed a check."]}, "run_times": {"this_property": ["The learned potential PET-OMat, first guess at the structure, which DFT may not use (8 atoms): 7 s on 4 vCPUs (Intel Xeon).", "The learned potential PET-OMat, screening and relaxations of candidate slabs, 4 runs (at most 128 atoms): from 22 s (1 face) to 3.5 min (14 faces) on 16 vCPUs, summing to 5.9 min.", "r²SCAN+rVV10 single point, 31 runs: from 9 s (16 atoms, 40 k-points) to 3.7 min (64 atoms, 50 k-points, cell with vacuum) on 16 vCPUs, summing to 34 min.", "r²SCAN+rVV10 single point, 10 runs: from 7 s (8 atoms, 54 k-points) to 37 s (16 atoms, 90 k-points) on 4 vCPUs, summing to 3.9 min.", "r²SCAN+rVV10 single point (48 atoms, 15 k-points, cell with vacuum): 4 s on one H100 GPU.", "r²SCAN+rVV10 relaxation in a fixed cell (24 atoms, 9 k-points, cell with vacuum, 6 steps): 61 s on 4 vCPUs (AMD EPYC).", "r²SCAN+rVV10 relaxation in a fixed cell, 9 runs (cell with vacuum): from 43 s (48 atoms, 4 k-points, 5 steps) to 3.6 min (64 atoms, 21 k-points, 7 steps) on 16 vCPUs (AMD EPYC), summing to 14 min.", "r²SCAN+rVV10 relaxation in a fixed cell (48 atoms, 6 k-points, cell with vacuum, 6 steps): 6 s on one H100 GPU.", "r²SCAN+rVV10 single point with band energies, 4 runs (cell with vacuum): from 37 s (40 atoms, 9 k-points, bands at 20 k-points) to 2.9 min (64 atoms, 15 k-points, bands at 22 k-points) on 16 vCPUs (AMD EPYC), summing to 7.1 min.", "r²SCAN+rVV10 single point with band energies, 2 runs (8 atoms, bands at 1 k-point): 10 s (75 k-points) and 10 s (32 k-points) on 4 vCPUs.", "HSE06 single point with band energies (8 atoms, 75 k-points, bands at 3 k-points): 29 s on 16 vCPUs (AMD EPYC).", "HSE06 single point, 4 runs (cell with vacuum): from 2.4 min (24 atoms, 4 k-points) to 33 min (48 atoms, 4 k-points) on 16 vCPUs (AMD EPYC), summing to 92 min.", "HSE06 single point, unfinished (48 atoms, 8 k-points, cell with vacuum): 5.0 h on 16 vCPUs (AMD EPYC).", "Together these used 121 vCPU-hours and 10 s of an H100.", "These runs were for 7 cuts of its faces together."]}}